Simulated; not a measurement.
{"material": "amorphous Al₂Si₂O₇ on Ge", "family": "amorphous insulators on silicon, germanium and other cubic channels", "design": {"channel": "Ge", "host": "Al", "guest": "Si", "share": 0.5, "nitrogen": 0}, "what": "one cell of amorphous Al₂Si₂O₇", "formula": "Al22O77Si22", "method": "Quenched from the melt with the learned potential PET-MAD, which also gave the vibrations, and relaxed with its cell in r²SCAN (our DFT code). The gap with vibrations is from one snapshot, so its difference from the gap at rest is noisy. A gap is at Γ. It passes over one filled level for every 20 anions, and up to as many empty ones that are spread over fewer than ten atoms. The optical permittivity is from r²SCAN in VASP.", "check_against_measurements": {"summary": "This method failed its check, against internal photoemission from one group on 12 channels and photoemission from seven groups on silicon. Between channels, a change in the insulator's conduction edge over the channel's valence edge was 0.68 eV off (root mean square), where 0.5 was allowed and predicting no change gives 0.70. A change of insulator was 0.69 eV off for electrons, against 0.64, and 0.87 for holes, against 0.92. Without silica, both were about twice as far off as predicting no change. Against internal photoemission, the conduction edges of insulators other than silica lay 0.5 eV too low on silicon, on average, and 0.5 eV too high on germanium. Barriers for holes were 0.7 eV too high on average, and Al₂O₃'s and HfO₂'s on silicon 0.9 to 2.3 eV too high. Nine of the alloy channels weren't compared, SiGe among them. The channel's gap, which the barrier for electrons subtracts, is unchecked, as are the density, the permittivity and the bonds.", "properties": {}}, "caveats": ["By our own rule, a cell is partly crystallised if its cations' strongest Bragg peak is over half a perfect crystal's. Glassy ones have 0.15 to 0.4 of it, and some lie between.", "The hybrid's gaps of these glasses can miss those of real films by about 2 eV either way. Silica's is 9.9 eV against a measured 8.9 (Afanas'ev and Stesmans, 2000)."], "quench_ps": 13.8, "partly_crystallised": false, "density_g_cm3": 2.467, "optical_permittivity_zz": 2.344, "gap_ev": {"r2scan": 4.843, "hse06": 5.933, "dielectric_dependent_pbe0": 8.478, "dielectric_dependent_pbe0_with_vibrations": 8.279}, "cations": {"Al": {"anions_around": 4.273, "median_bond_angstrom": 1.786}, "Si": {"anions_around": 4.0, "median_bond_angstrom": 1.616}}, "largest_force_left_ev_angstrom": 0.04, "structure_from_learned_potential": {"lattice_angstrom": [[11.82, 0.0, 0.0], [0.0, 11.82, 0.0], [0.0, 0.0, 11.82]], "sites_fractional": [["O", 0.5412, 0.8563, 0.3006], ["O", 0.8917, 0.0952, 0.8851], ["O", 0.8248, 0.5154, 0.6546], ["Si", 0.5342, 0.7153, 0.6519], ["Si", 0.4477, 0.1425, 0.1877], ["Si", 0.9334, 0.0317, 0.531], ["Al", 0.5537, 0.871, 0.8037], ["O", 0.558, 0.4483, 0.403], ["O", 0.8703, 0.7032, 0.1879], ["O", 0.6935, 0.1548, 0.8081], ["Si", 0.2239, 0.2808, 0.1898], ["Al", 0.6981, 0.1703, 0.1159], ["O", 0.101, 0.691, 0.343], ["Si", 0.485, 0.5977, 0.065], ["O", 0.8732, 0.9201, 0.0195], ["O", 0.5126, 0.1347, 0.9264], ["Al", 0.0038, 0.2817, 0.7302], ["O", 0.2749, 0.4802, 0.7181], ["Al", 0.9195, 0.7762, 0.0697], ["O", 0.0241, 0.6846, 0.5484], ["O", 0.9513, 0.3828, 0.0303], ["Al", 0.8045, 0.3727, 0.651], ["Al", 0.4568, 0.5513, 0.4919], ["O", 0.8443, 0.0638, 0.4286], ["Al", 0.0064, 0.3557, 0.4704], ["O", 0.7775, 0.5167, 0.0142], ["Al", 0.1642, 0.7459, 0.227], ["O", 0.1705, 0.3079, 0.0705], ["O", 0.6813, 0.3338, 0.5796], ["O", 0.6321, 0.0606, 0.6459], ["O", 0.3077, 0.8103, 0.2605], ["O", 0.2224, 0.9715, 0.1073], ["Al", 0.5528, 0.1051, 0.7836], ["O", 0.5155, 0.4994, 0.1647], ["O", 0.0689, 0.9392, 0.9189], ["O", 0.5078, 0.7312, 0.7845], ["O", 0.958, 0.8962, 0.5438], ["Al", 0.1528, 0.103, 0.3931], ["O", 0.4705, 0.9871, 0.7732], ["O", 0.2693, 0.1304, 0.4815], ["O", 0.9693, 0.7141, 0.9438], ["O", 0.5075, 0.2347, 0.4553], ["Al", 0.2071, 0.4256, 0.4102], ["Si", 0.5744, 0.9658, 0.5635], ["Si", 0.3533, 0.4192, 0.6268], ["Si", 0.5673, 0.5327, 0.2876], ["O", 0.9666, 0.0047, 0.2559], ["Si", 0.6093, 0.3239, 0.4645], ["O", 0.6942, 0.579, 0.2746], ["O", 0.8586, 0.3058, 0.7819], ["O", 0.3682, 0.5814, 0.9934], ["O", 0.5715, 0.1958, 0.1843], ["Si", 0.0585, 0.7212, 0.8434], ["O", 0.3328, 0.2857, 0.6308], ["Si", 0.538, 0.0249, 0.0014], ["Al", 0.727, 0.8981, 0.969], ["Si", 0.7662, 0.6304, 0.6896], ["O", 0.8899, 0.6052, 0.3845], ["O", 0.3171, 0.4774, 0.4928], ["O", 0.7451, 0.6293, 0.8244], ["O", 0.068, 0.8156, 0.1279], ["O", 0.6763, 0.0419, 0.0416], ["O", 0.9321, 0.3083, 0.3558], ["Si", 0.9674, 0.0167, 0.9691], ["Al", 0.2085, 0.2167, 0.5912], ["O", 0.1113, 0.1937, 0.6941], ["O", 0.0209, 0.0943, 0.0653], ["O", 0.0352, 0.8103, 0.74], ["O", 0.1491, 0.1784, 0.2541], ["O", 0.1467, 0.307, 0.4817], ["O", 0.7137, 0.9214, 0.8174], ["Si", 0.7151, 0.6262, 0.9555], ["O", 0.2111, 0.6389, 0.1378], ["O", 0.8071, 0.1668, 0.2271], ["O", 0.8754, 0.0703, 0.6482], ["Si", 0.2376, 0.6181, 0.009], ["Al", 0.1537, 0.8724, 0.0164], ["O", 0.7582, 0.275, 0.015], ["O", 0.7429, 0.7698, 0.3627], ["Al", 0.4465, 0.7511, 0.2672], ["O", 0.4813, 0.46, 0.6126], ["O", 0.5791, 0.8486, 0.6353], ["O", 0.1686, 0.5122, 0.9527], ["O", 0.1755, 0.9819, 0.3117], ["O", 0.7395, 0.9628, 0.2577], ["Al", 0.0933, 0.0426, 0.1848], ["Al", 0.8032, 0.2143, 0.8823], ["O", 0.3983, 0.072, 0.3], ["Si", 0.0195, 0.6254, 0.4263], ["Al", 0.1578, 0.4913, 0.7985], ["Al", 0.4139, 0.1206, 0.4486], ["Al", 0.087, 0.3833, 0.9821], ["O", 0.454, 0.0025, 0.5204], ["O", 0.0459, 0.0975, 0.4915], ["O", 0.705, 0.2944, 0.3707], ["Si", 0.6664, 0.8809, 0.3437], ["Al", 0.3024, 0.9584, 0.2379], ["O", 0.1889, 0.7379, 0.9338], ["O", 0.4423, 0.6819, 0.5597], ["Si", 0.8232, 0.3989, 0.061], ["O", 0.9426, 0.3353, 0.5985], ["O", 0.2341, 0.3867, 0.2743], ["O", 0.5626, 0.8952, 0.9597], ["O", 0.0771, 0.3693, 0.8309], ["O", 0.8403, 0.7417, 0.6578], ["Al", 0.76, 0.0387, 0.7313], ["Si", 0.8017, 0.6653, 0.2971], ["O", 0.4754, 0.6225, 0.3467], ["O", 0.749, 0.7506, 0.007], ["O", 0.4781, 0.7138, 0.1313], ["Si", 0.8148, 0.2949, 0.295], ["O", 0.7951, 0.384, 0.1938], ["O", 0.6613, 0.9478, 0.4611], ["Si", 0.9657, 0.784, 0.6227], ["Si", 0.8459, 0.0412, 0.295], ["O", 0.07, 0.4936, 0.4364], ["O", 0.4496, 0.0273, 0.1075], ["O", 0.6456, 0.6393, 0.625], ["O", 0.584, 0.5955, 0.9731], ["O", 0.3515, 0.2334, 0.1627], ["O", 0.078, 0.6077, 0.7746]]}, "structure_after_r2scan": {"lattice_angstrom": [[11.642, -0.143, -0.257], [-0.143, 11.883, 0.276], [-0.257, 0.276, 11.901]], "sites_fractional": [["O", 0.5437, 0.8623, 0.3044], ["O", 0.8773, 0.0893, 0.8814], ["O", 0.8097, 0.5125, 0.6667], ["Si", 0.5227, 0.7158, 0.6542], ["Si", 0.4497, 0.1425, 0.1811], ["Si", 0.9367, 0.0306, 0.5384], ["Al", 0.5434, 0.8724, 0.7992], ["O", 0.5567, 0.4476, 0.4122], ["O", 0.8698, 0.6952, 0.1851], ["O", 0.6886, 0.1605, 0.7962], ["Si", 0.2287, 0.2808, 0.1947], ["Al", 0.7012, 0.1674, 0.112], ["O", 0.1053, 0.6994, 0.3475], ["Si", 0.487, 0.6019, 0.0752], ["O", 0.8674, 0.9142, 0.0208], ["O", 0.5073, 0.1304, 0.9097], ["Al", 0.0131, 0.286, 0.731], ["O", 0.2735, 0.4752, 0.7153], ["Al", 0.9136, 0.7683, 0.0635], ["O", 0.0278, 0.6868, 0.5507], ["O", 0.9538, 0.3836, 0.024], ["Al", 0.808, 0.372, 0.6509], ["Al", 0.4628, 0.5525, 0.5033], ["O", 0.8481, 0.0767, 0.4347], ["Al", 0.009, 0.363, 0.4728], ["O", 0.7793, 0.514, 0.999], ["Al", 0.1631, 0.742, 0.225], ["O", 0.1708, 0.3074, 0.0745], ["O", 0.689, 0.3254, 0.5724], ["O", 0.6365, 0.0568, 0.6392], ["O", 0.3111, 0.8066, 0.251], ["O", 0.2175, 0.9771, 0.109], ["Al", 0.5476, 0.1046, 0.7699], ["O", 0.5044, 0.5002, 0.1768], ["O", 0.0606, 0.946, 0.9182], ["O", 0.4982, 0.7302, 0.7852], ["O", 0.9521, 0.8943, 0.5406], ["Al", 0.1528, 0.0901, 0.3943], ["O", 0.4619, 0.9872, 0.7583], ["O", 0.2736, 0.1307, 0.4795], ["O", 0.9641, 0.7117, 0.9402], ["O", 0.5082, 0.2307, 0.4497], ["Al", 0.2119, 0.4241, 0.4093], ["Si", 0.5832, 0.9603, 0.5584], ["Si", 0.355, 0.4149, 0.6322], ["Si", 0.5644, 0.5333, 0.2969], ["O", 0.9737, 0.0199, 0.2712], ["Si", 0.6121, 0.3204, 0.4583], ["O", 0.6953, 0.5726, 0.2798], ["O", 0.8669, 0.3014, 0.7798], ["O", 0.3656, 0.601, 0.0036], ["O", 0.5767, 0.1949, 0.1761], ["Si", 0.0563, 0.721, 0.8448], ["O", 0.3352, 0.2812, 0.6358], ["Si", 0.5335, 0.0266, 0.9952], ["Al", 0.7178, 0.8947, 0.9694], ["Si", 0.7558, 0.629, 0.689], ["O", 0.8942, 0.6041, 0.3883], ["O", 0.3233, 0.4735, 0.4953], ["O", 0.7281, 0.6372, 0.8196], ["O", 0.065, 0.8135, 0.1245], ["O", 0.6744, 0.0419, 0.0396], ["O", 0.9294, 0.3175, 0.3596], ["Si", 0.9585, 0.0141, 0.9693], ["Al", 0.2085, 0.2098, 0.5888], ["O", 0.1137, 0.1964, 0.6947], ["O", 0.0105, 0.0909, 0.0659], ["O", 0.0339, 0.8112, 0.7391], ["O", 0.1543, 0.1744, 0.2563], ["O", 0.1469, 0.3077, 0.4823], ["O", 0.7053, 0.9243, 0.82], ["Si", 0.7087, 0.6241, 0.9506], ["O", 0.2008, 0.6329, 0.1423], ["O", 0.8092, 0.174, 0.2292], ["O", 0.881, 0.0621, 0.6534], ["Si", 0.2321, 0.6234, 0.0156], ["Al", 0.1492, 0.8787, 0.017], ["O", 0.7592, 0.2728, 0.0082], ["O", 0.7482, 0.767, 0.3536], ["Al", 0.4531, 0.7528, 0.2687], ["O", 0.4851, 0.4606, 0.6273], ["O", 0.5735, 0.8473, 0.6393], ["O", 0.1723, 0.5149, 0.9553], ["O", 0.1809, 0.9749, 0.3148], ["O", 0.7437, 0.9707, 0.2658], ["Al", 0.0937, 0.0446, 0.1854], ["Al", 0.7991, 0.2148, 0.8781], ["O", 0.4015, 0.0683, 0.2927], ["Si", 0.0268, 0.6287, 0.4309], ["Al", 0.1647, 0.4966, 0.8003], ["Al", 0.4153, 0.1155, 0.4401], ["Al", 0.0904, 0.3846, 0.9811], ["O", 0.4637, 0.9934, 0.5014], ["O", 0.0577, 0.0888, 0.5021], ["O", 0.6991, 0.303, 0.3582], ["Si", 0.6741, 0.8796, 0.3476], ["Al", 0.3029, 0.9556, 0.2388], ["O", 0.1839, 0.7444, 0.9391], ["O", 0.4276, 0.6801, 0.5621], ["Si", 0.825, 0.3975, 0.0516], ["O", 0.9485, 0.35, 0.6009], ["O", 0.2393, 0.384, 0.2775], ["O", 0.5524, 0.8969, 0.9574], ["O", 0.0852, 0.3711, 0.8326], ["O", 0.8389, 0.734, 0.6523], ["Al", 0.7635, 0.0421, 0.7368], ["Si", 0.8039, 0.662, 0.2961], ["O", 0.4819, 0.6255, 0.3551], ["O", 0.7455, 0.7459, 0.0028], ["O", 0.4986, 0.7151, 0.141], ["Si", 0.8127, 0.3018, 0.2908], ["O", 0.7979, 0.3871, 0.1829], ["O", 0.6778, 0.9297, 0.4705], ["Si", 0.9651, 0.781, 0.6204], ["Si", 0.8503, 0.0524, 0.3037], ["O", 0.0794, 0.4988, 0.4385], ["O", 0.4466, 0.0334, 0.0991], ["O", 0.6329, 0.6424, 0.6202], ["O", 0.5797, 0.5897, 0.982], ["O", 0.3571, 0.2392, 0.1663], ["O", 0.0812, 0.6114, 0.7794]]}, "run_times": ["r²SCAN and HSE06 on the channel's crystal in our DFT code (8 atoms): 44 s on 16 vCPUs (Intel Xeon).", "melt, quench and vibrations of the glass with PET-MAD, 6 runs (121 atoms): 1,973 to 2,787 s each on 4 vCPUs (AMD EPYC).", "r²SCAN relaxation of the glass in our DFT code, 6 runs (121 atoms): 88 to 274 s each on 16 vCPUs (AMD EPYC).", "levels of the glass in our DFT code, once with HSE06 and twice with dielectric-dependent PBE0, 6 runs (121 atoms): 221 to 248 s each on 16 vCPUs (AMD EPYC).", "melt and quench of the insulator on the channel with PET-MAD, 10 runs (247 atoms): 1,041 to 1,520 s each on 16 vCPUs (AMD EPYC, Intel Xeon).", "r²SCAN relaxation of the stack in our DFT code, 10 runs (247 atoms): 175 to 383 s each on 16 vCPUs (AMD EPYC, Intel Xeon)."]}